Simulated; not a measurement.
{"formula": "AgAu3", "space_group": "P6_3/mmc", "property": "relaxed structure and formation energy", "method": {"name": "r²SCAN", "program": "dft", "known_error": "On alloys and other crystals with few anions or none in our tests, it missed measured formation enthalpies by 0.05 eV per atom and volumes by 1.5% on average. Its competing phases and elements may have used any of our builds. Put on one zero, their energies agreed within 0.13 meV per atom in nine of ten, but about one magnetic run in fifty ended in another state."}, "notes": ["A learned potential took the relaxation's first steps, and DFT finished it. No distortion of lower symmetry was looked for, except any that an order of spins or orbitals brings, so the crystal may be unstable against one.", "The values with spin–orbit coupling rest on a further run, with no atom moved. All the others leave it out.", "The hull is built from a list of measured and predicted phases of these elements, in the same method. Most of those were relaxed by a learned potential and then loosely by DFT, which in a few left the potential's cell as it was.", "In our tests the cohesive energies of 22 transition metals missed by 0.4 eV per atom on average, and a compound carries its elements' errors in proportion.", "The states at the Fermi level are averaged over about 0.1 eV.", "The formation energy is relative to fcc Ag and fcc Au.", "The relaxed crystal is itself among the listed phases, one from the Materials Project."], "structure": {"cell": {"a": 5.779, "c": 4.84}, "sites": [["Ag", "2c", "1/3", "2/3", 0.25], ["Au", "6h", 0.8329, 0.6658, 0.25]], "relaxed_in": "r²SCAN", "before_relaxation": {"source": "a calculated one from the Materials Project", "space_group": "P6_3/mmc", "cell": {"a": 5.778, "c": 4.863}, "sites": [["Ag", "2c", "1/3", "2/3", 0.25], ["Au", "6h", 0.8327, 0.6654, 0.25]]}}, "values": {"formation_energy_eV_per_atom": -0.049, "energy_above_hull_meV_per_atom": 10, "cohesive_energy_eV_per_atom": 3.33, "band_gap_eV": 0.0, "states_at_fermi_level_per_eV_per_atom": 0.27, "unenhanced_sommerfeld_coefficient_mJ_per_K2_per_mol_of_atoms": 0.64, "density_g_per_cm3": 16.58, "volume_Å3_per_atom": 17.5, "magnetic_order": "none", "formation_energy_with_spin_orbit_eV_per_atom": -0.045, "band_gap_with_spin_orbit_eV": 0.0, "states_at_fermi_level_with_spin_orbit_per_eV_per_atom": 0.27, "dimensions_of_bonding": 3, "is_polar": false, "nearest_neighbours_Å": {"Au–Au": 2.88, "Ag–Au": 2.89}, "neighbours": {"Ag": "12 Au (6 at 2.89 and 6 at 2.94 Å) [anticuboctahedron]", "Au": "8 Au (2 at 2.88, 2 at 2.90 and 4 at 2.94 Å) and 4 Ag (2 at 2.89 and 2 at 2.94 Å) [anticuboctahedron]"}, "lowest_mixture_of_other_formulas": [{"formula": "Ag3Au8", "space_group": "C2/m", "share_of_atoms": 0.688, "formation_energy_eV_per_atom": -0.058, "structure_is_from": "Alexandria"}, {"formula": "AgAu4", "space_group": "I4/m", "share_of_atoms": 0.312, "formation_energy_eV_per_atom": -0.044, "structure_is_from": "Alexandria"}], "energy_above_that_mixture_meV_per_atom": 4}, "notes_on_the_results": {"notes": ["The crystal lies 10 meV per atom above another structure of this formula, one from the Materials Project in space group Pm-3m. That structure has a formation energy of −0.060 eV per atom and 17.5 Å³ per atom, and is listed with 4 atoms in its primitive cell. On its own mesh of k-points, that structure's gap is zero in r²SCAN.", "No lower state came from starting with parallel spins."]}, "run_times": {"relaxation_and_ground_state": ["The learned potential PET-MAD, first guess at the structure, which DFT may not use (8 atoms): 16 s on 4 vCPUs (AMD EPYC).", "r²SCAN single point, 5 runs (8 atoms): from 9 s (252 k-points, light settings) to 22 s (252 k-points, spin-polarised, light settings) on 4 vCPUs (Intel Xeon), summing to 77 s.", "r²SCAN relaxation (8 atoms, 392 k-points, 5 steps): 24 s on 4 vCPUs (Intel Xeon).", "r²SCAN relaxation (8 atoms, 810 k-points, 5 steps): 12 s on 16 vCPUs (Intel Xeon).", "r²SCAN single point with band energies (8 atoms, 392 k-points, bands at 152 k-points): 42 s on 4 vCPUs (Intel Xeon).", "r²SCAN single point with density of states (8 atoms, 150 k-points, 1,200-point k-mesh for the density of states): 20 s on 4 vCPUs (Intel Xeon).", "r²SCAN+SOC single point with density of states (8 atoms, 150 k-points, 1,200-point k-mesh for the density of states): 15 s on 16 vCPUs (Intel Xeon).", "Together these used 19 vCPU-minutes."]}}